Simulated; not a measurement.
{"formula": "NaBa4Bi3O12", "space_group": "Im-3m", "property": "electronic permittivity and Born charges", "method": {"name": "HSE06 perturbation theory, with the ions held, on the structure from r²SCAN", "program": "dft", "known_error": "In our tests of HSE06 on 19 crystals without moments, the electronic permittivity was typically 2% from the measured one, and at worst 35% too low."}, "notes": ["The indices and the reflectance, at normal incidence, hold well below the gap and above the vibrations, and the polarisability is by Clausius and Mossotti's relation.", "Tensors have x along a and y in the plane of a and b, and a Born tensor is that of the atom at its site's listed position, with a row for each direction of the field. An element's sites are numbered in the structure's order.", "The values leave out spin–orbit coupling.", "The remaining notes are on the crystal's structure and ground state.", "The gap in r²SCAN is typically 20 to 30% too narrow, by our tests."], "caution": "Some of these results are doubtful; see the notes after them.", "values": {"electronic_permittivity": 4.29, "refractive_index": 2.07, "principal_refractive_indices": [2.071, 2.071, 2.071], "birefringence": 0.0, "reflectance_below_the_gap": 0.122, "electronic_polarisability_Å3_per_formula_unit": 39.1, "electronic_permittivity_tensor": [[4.29, 0, 0], [0, 4.29, 0], [0, 0, 4.29]], "born_charges_e": [{"site": "Na", "mean": 1.35}, {"site": "Ba", "mean": 2.72, "tensor": [[2.72, -0.26, -0.26], [-0.26, 2.72, -0.26], [-0.26, -0.26, 2.72]]}, {"site": "Bi", "mean": 4.95, "tensor": [[3.07, 0, 0], [0, 5.9, 0], [0, 0, 5.9]]}, {"site": "O1", "mean": -2.54, "tensor": [[-4.31, 0, 0], [0, -1.66, 0], [0, 0, -1.66]]}, {"site": "O2", "mean": -1.97, "tensor": [[-1.92, 0, 0], [0, -2.0, 0], [0, 0, -2.0]]}]}, "structure": {"cell": {"a": 8.559}, "sites": [["Na", "2a", 0, 0, 0], ["Ba", "8c", 0.25, 0.25, 0.25], ["Bi", "6b", 0, 0.5, 0.5], ["O", "12d", 0.25, 0, 0.5], ["O", "12e", 0.2663, 0, 0]], "relaxed_in": "r²SCAN", "starting_structure": "a calculated one from the Materials Project"}, "ground_state": {"method": "r²SCAN", "program": "dft", "energy_above_hull_meV_per_atom": 0, "magnetic_order": "none"}, "notes_on_the_results": {"notes": ["Where the gap without exact exchange is narrow or closed, as it is here, HSE06's electronic permittivity can be far off. In our test on PbS, as HSE06 relaxed it, it was 24% too low.", "The structure's stability wasn't tested in HSE06. In r²SCAN a vibration at Γ is imaginary, at 79i cm⁻¹."]}, "run_times": {"this_property": ["HSE06 single point (20 atoms, 3×3×3 k-mesh): 18 s on 16 vCPUs (AMD EPYC).", "HSE06 DFPT permittivity and Born charges with their ground state (20 atoms, 3×3×3 k-mesh, further k-points of its own for the field's response): 48 s on 32 vCPUs (AMD EPYC).", "Together these used 30 vCPU-minutes."]}}